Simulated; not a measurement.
{"formula": "K2O2", "space_group": "Immm", "property": "band gap", "method": {"name": "HSE06, without phonons or spin–orbit coupling, but for the values that name the coupling", "program": "dft", "known_error": "In our tests on 150 semiconductors to which it gave 1 to 4 eV, HSE06 missed the measured gap by 0.3 eV on average, and was up to about 1 eV too narrow in ionic ones."}, "notes": ["HSE06's band edges were sought on its k-mesh, at points where the ground state's bands lie at or near their edges, and where its own levels pointed to a narrower gap. So a place that symmetry doesn't fix is usually taken from those bands, and is only rough.", "Coordinates of k are in the reciprocal axes of the conventional cell."], "structure": {"cell": {"a": 4.004, "b": 5.641, "c": 6.709}, "sites": [["K", "4i", 0, 0, 0.2606], ["O", "4g", 0, 0.3664, 0]], "relaxed_in": "r²SCAN", "starting_structure": "a calculated one from the Alexandria database"}, "values": {"band_gap_eV": 3.91, "gap_type": "indirect", "valence_top_at": "zone-boundary point k = (0, 0, 1)", "conduction_bottom_at": "near k = (0, 0.33, 0)", "least_direct_gap_eV": 4.06, "least_direct_gap_at": "near k = (0, 0.25, 0)", "band_gap_with_spin_orbit_eV": 3.91}, "ground_state": {"method": "r²SCAN", "program": "dft", "energy_above_hull_meV_per_atom": 0, "band_gap_eV": 2.69, "magnetic_order": "none"}, "notes_on_the_results": {"notes": ["Spin–orbit coupling doesn't change the gap in r²SCAN on this structure, and so is taken not to change HSE06's."]}, "run_times": {"this_property": ["HSE06 single point with band energies (4 atoms, 144 k-points, bands at 4 k-points): 8 s on 16 vCPUs (Intel Xeon).", "r²SCAN+SOC single point with band energies (4 atoms, 144 k-points, with a search for the band edges over many further k-points): 14 s on 4 vCPUs (Intel Xeon).", "Together these used 3.1 vCPU-minutes.", "Of these, the runs added for a study of the band edges with spin–orbit coupling (methods run: r²SCAN+SOC) used 56 vCPU-seconds.", "A calculation may also rest on runs that weren't added for it."]}}